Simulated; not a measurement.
{"formula": "CaPd5Au7", "space_group": "Imm2", "property": "electric field gradients and quadrupole couplings", "method": {"name": "r²SCAN", "program": "our DFT code", "known_error": "These runs use's own PAW data, which differ from the ground state's."}, "notes": ["The gradients are for atoms at rest. Vzz is the tensor's principal value of largest size. A coupling is the size of eQVzz/h, for the isotope's tabulated quadrupole moment Q (Stone, IAEA, INDC(NDS)-0833, 2021). A site's number counts its element's sites in the structure's order.", "Spin–orbit coupling is left out, which can move the gradients at and beside Au. In our tests it moved some heavy elements' by next to nothing, and Bi's in Bi₂Se₃ by over half."], "caution": "Some of these results are doubtful; see the notes after them.", "values": {"sites": {"Ca": {"Vzz_1e21_V_per_m2": 0.76, "asymmetry": 0.28, "isotope": "43Ca", "quadrupole_coupling_size_MHz": 0.752, "highest_NQR_line_MHz": 0.16}, "Pd1": {"Vzz_1e21_V_per_m2": 2.88, "asymmetry": 0.29, "isotope": "105Pd", "quadrupole_coupling_size_MHz": 46.0, "highest_NQR_line_MHz": 13.6}, "Pd2": {"Vzz_1e21_V_per_m2": 3.5, "asymmetry": 0.66, "isotope": "105Pd", "quadrupole_coupling_size_MHz": 55.9, "highest_NQR_line_MHz": 15.6}, "Au1": {"Vzz_1e21_V_per_m2": 14.3, "asymmetry": 0.66, "Vzz_axis": "along c (along its bonds to Au and Ca)", "isotope": "197Au", "quadrupole_coupling_size_MHz": 190, "highest_NQR_line_MHz": 102}, "Au2": {"Vzz_1e21_V_per_m2": 15.7, "asymmetry": 0.28, "Vzz_axis": "along c (along its bonds to Au and Ca)", "isotope": "197Au", "quadrupole_coupling_size_MHz": 207, "highest_NQR_line_MHz": 105}, "Au3": {"Vzz_1e21_V_per_m2": -16.8, "asymmetry": 0.07, "Vzz_axis": "along b", "isotope": "197Au", "quadrupole_coupling_size_MHz": 222, "highest_NQR_line_MHz": 111}, "Au4": {"Vzz_1e21_V_per_m2": -18.0, "asymmetry": 0.24, "Vzz_axis": "along c", "isotope": "197Au", "quadrupole_coupling_size_MHz": 239, "highest_NQR_line_MHz": 120}, "Au5": {"Vzz_1e21_V_per_m2": -13.3, "asymmetry": 0.61, "Vzz_axis": "at 38° to its shortest bond (to Pd)", "isotope": "197Au", "quadrupole_coupling_size_MHz": 176, "highest_NQR_line_MHz": 93.4}}}, "structure": {"cell": {"a": 5.461, "b": 9.243, "c": 9.211}, "sites": [["Ca", "2a", 0, 0, 0], ["Pd", "2b", 0, 0.5, 0.267], ["Pd", "8e", 0.2503, 0.2495, 0.7489], ["Au", "2a", 0, 0, 0.3401], ["Au", "2a", 0, 0, 0.6676], ["Au", "2b", 0, 0.5, 0.7221], ["Au", "4d", 0, 0.2904, 0.4974], ["Au", "4d", 0, 0.3422, 0]], "relaxed_in": "r²SCAN", "starting_structure": "a calculated one from the Alexandria database"}, "ground_state": {"method": "r²SCAN", "program": "our DFT code", "energy_above_hull_meV_per_atom": 44, "magnetic_order": "none"}, "notes_on_the_results": {"notes": ["By Löwdin's projections in our DFT code, Au2's d orbitals hold 9.75 electrons, and dxy + dx²−y² − (dxz + dyz)/2 − dz² is −0.04, with z along the axis of Vzz; Au3's d orbitals hold 9.73 electrons, and dxy + dx²−y² − (dxz + dyz)/2 − dz² is +0.04, with z along the axis of Vzz; Au4's d orbitals hold 9.74 electrons, and dxy + dx²−y² − (dxz + dyz)/2 − dz² is +0.04, with z along the axis of Vzz. These counts move charge from anions to cations, so they compare only between sites with like neighbours, and to about 0.03 electron. A positive imbalance makes Vzz more positive, but uneven p orbitals, which aren't counted, often outweigh it.", "The gradient at Pd1 and Pd2 is what is left of large parts that cancel. In our repeats of gradients over 0.3 × 10²¹ V/m² that passed our other checks, our DFT code's and VASP's sizes differed by over a quarter at 3 of 36 sites of Pd.", "The gradient at Au1, Au2, Au3, Au4 and Au5 is less sure than the known error says. Those of linear gold(I) were 11 to 38% too small, and those of square-planar gold(III) up to 1.9 mm/s off, most of all where the measured one is near zero.", "At Ca, Pd1 and Pd2, a coarser mesh of k-points may change the gradient by up to a quarter, or by 0.04 × 10²¹ V/m² where it is small."]}, "run_times": {"this_property": ["Our DFT code, r²SCAN single point with electric field gradients (13 atoms, 864 k-points): 5.0 min on 4 vCPUs (Intel Xeon).", "Our DFT code, r²SCAN single point with electric field gradients on a coarser k-mesh as a check (13 atoms, 384 k-points): 2.0 min on 4 vCPUs (Intel Xeon).", "Our DFT code, r²SCAN single point (13 atoms, 384 k-points): 55 s on 16 vCPUs (Intel Xeon).", "Together these used 43 vCPU-minutes."]}}